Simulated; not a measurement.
{"formula": "Ca6Pb2NH", "space_group": "Fm-3m", "property": "spin–orbit splittings at the band edges", "method": {"name": "r²SCAN with spin–orbit coupling", "program": "dft", "known_error": "In our tests on 11 semiconductors with no atom heavier than tellurium, r²SCAN's split-off energies were typically 5% under the measured ones (in Carrier and Wei, arXiv:cond-mat/0403409), while its gaps are usually too narrow, and its spin splittings have had only one test against measurement (Sakano et al., arXiv:1205.3005)."}, "notes": ["The bands, and so the gap, were made self-consistent with spin–orbit coupling, with no atom moved.", "The crystal has an inversion, which with time reversal keeps every level twofold, so no band's spins are split.", "The remaining notes are on the crystal's structure and ground state.", "The ground state's two gaps alone don't show whether spin–orbit coupling has inverted the bands.", "Without spin–orbit coupling, the gap in r²SCAN of a compound of Pb, Bi or Po can be far wider than the real one, as it is in PbTe and Bi₂Te₃.", "With spin–orbit coupling a gap in r²SCAN is usually too narrow, unless the bands are inverted, so it needn't be nearer the real one than the gap without."], "caution": "Some of these results are doubtful; see the notes after them.", "values": {"r²SCAN_gap_without_the_coupling_eV": 0.79, "r²SCAN_gap_with_the_coupling_eV": 0.53, "valence_top_at": "Γ", "conduction_bottom_at": "Γ", "valence_split_off_energy_eV": 1.01, "valence_spin_splitting_meV": 0, "valence_spin_splitting_coefficient_α_eV_Å": 0, "conduction_spin_splitting_meV": 0, "conduction_spin_splitting_coefficient_α_eV_Å": 0}, "structure": {"cell": {"a": 9.867}, "sites": [["Ca", "24e", 0.2398, 0, 0], ["Pb", "8c", 0.25, 0.25, 0.25], ["N", "4a", 0, 0, 0], ["H", "4b", 0.5, 0.5, 0.5]], "relaxed_in": "r²SCAN", "starting_structure": "a calculated one from the Alexandria database"}, "ground_state": {"method": "r²SCAN", "program": "dft", "energy_above_hull_meV_per_atom": 0, "magnetic_order": "none"}, "notes_on_the_results": {"notes": ["In so narrow a gap the coupling may have inverted the bands, which this calculation doesn't check.", "Without the coupling, the valence edge at Γ is a threefold level. With it, the edge there is fourfold, counting spins, and a twofold level lies 1.01 eV lower, which is the split-off energy.", "Without the coupling, the conduction edge isn't a threefold level that lies clear of the other bands, so it gets no split-off energy."]}, "run_times": {"this_property": ["r²SCAN+SOC single point with band energies (10 atoms, 4×4×4 k-mesh, with a search for the band edges over many further k-points): 4 s on 16 vCPUs (AMD EPYC)."]}}